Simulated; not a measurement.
{"formula": "Mn3Al10", "space_group": "P6_3/mmc", "property": "relaxed structure and formation energy", "method": {"name": "r²SCAN", "program": "dft", "known_error": "On magnetic metals in our tests, it missed measured formation enthalpies by 0.08 eV per atom and volumes by 2% on average."}, "notes": ["A learned potential took the relaxation's first steps, and DFT finished it. No distortion of lower symmetry was looked for, except any that an order of spins or orbitals brings, so the crystal may be unstable against one.", "The hull is built from a list of measured and predicted phases of these elements, in the same method. Most of those were relaxed by a learned potential and then loosely by DFT, which in a few left the potential's cell as it was.", "In our tests the cohesive energies of 22 transition metals missed by 0.4 eV per atom on average, and a compound carries its elements' errors in proportion.", "The states at the Fermi level are averaged over about 0.1 eV.", "A label such as Al1 counts that element's sites, in the structure's order.", "The formation energy is relative to antiferromagnetic δ-Mn (lower in r²SCAN than its usual form) and fcc Al.", "Our list of phases has no other structure of this formula, so none was compared.", "r²SCAN can give a metal moments that are too large, or that the real one lacks, and can choose the wrong order."], "values": {"formation_energy_eV_per_atom": -0.214, "energy_above_hull_meV_per_atom": 0, "cohesive_energy_eV_per_atom": 3.72, "band_gap_eV": 0.0, "states_at_fermi_level_per_eV_per_atom": 0.33, "unenhanced_sommerfeld_coefficient_mJ_per_K2_per_mol_of_atoms": 0.78, "density_g_per_cm3": 3.75, "volume_Å3_per_atom": 14.8, "magnetic_order": "antiferromagnetic", "kind_of_order_is_decided_in_this_method": true, "net_moment_μB_per_formula_unit": 0.0, "dimensions_of_bonding": 3, "is_polar": false, "nearest_neighbours_Å": {"Mn–Al": 2.44, "Al–Al": 2.7}, "neighbours": {"Mn": "10 Al at 2.44 to 2.74 Å and 2 Mn at 2.65 Å [icosahedron]", "Al1": "6 Mn at 2.49 Å and 6 Al at 2.70 Å [icosahedron]", "Al2": "2 Mn at 2.44 Å (170° apart) and 10 Al (6 at 2.80 and 4 at 2.96 Å)", "Al3": "10 Al at 2.70 to 2.96 Å and 3 Mn (1 at 2.71 and 2 at 2.74 Å)"}, "lowest_mixture_of_other_formulas": [{"formula": "MnAl3", "space_group": "I4/mmm", "share_of_atoms": 0.889, "formation_energy_eV_per_atom": -0.218, "structure_is_by_analogy": true}, {"formula": "MnAl12", "space_group": "Im-3", "share_of_atoms": 0.111, "formation_energy_eV_per_atom": -0.068, "structure_is_from": "the Materials Project"}], "energy_above_that_mixture_meV_per_atom": -12}, "measured": ["Measured: density 3.708 g/cm³ (X-ray)."], "structure": {"cell": {"a": 7.517, "c": 7.863}, "sites": [["Mn", "6h", 0.1173, 0.2346, 0.25], ["Al", "2a", 0, 0, 0], ["Al", "6h", 0.4574, 0.9148, 0.25], ["Al", "12k", 0.2041, 0.4082, 0.5632]], "relaxed_in": "r²SCAN", "before_relaxation": {"source": "a calculated one from the Materials Project", "space_group": "P6_3/mmc", "cell": {"a": 7.499, "c": 7.828}, "sites": [["Mn", "6h", 0.1185, 0.237, 0.25], ["Al", "2a", 0, 0, 0], ["Al", "6h", 0.4565, 0.913, 0.25], ["Al", "12k", 0.2025, 0.405, 0.5627]]}}, "notes_on_the_results": {"notes": ["The relaxed crystal is itself among the listed phases, one from the Materials Project, and the Materials Project or the COD lists a sample in its space group."]}, "run_times": {"relaxation_and_ground_state": ["r²SCAN single point, 2 runs (26 atoms): 8 s (135 k-points, light settings) and 42 s (3×3×3 k-mesh, spin-polarised) on 4 vCPUs (AMD EPYC).", "r²SCAN single point, 23 runs (spin-polarised): from 9 s (26 atoms, 180 k-points, light settings) to 51 s (52 atoms, 90 k-points, light settings) on 16 vCPUs, summing to 10 min.", "r²SCAN relaxation, 2 runs (26 atoms, 5×5×5 k-mesh, spin-polarised, 5 steps): 65 to 69 s each on 16 vCPUs.", "r²SCAN single point with band energies (26 atoms, 7×7×7 k-mesh, bands at 80 k-points, spin-polarised): 1.7 min on 16 vCPUs (Intel Xeon).", "Together these used 3.8 vCPU-hours."]}}